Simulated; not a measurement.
{"formula": "Tl2InSbBr6", "space_group": "R3", "property": "band gap", "method": {"name": "HSE06, without phonons or spin–orbit coupling, but for the values that name the coupling", "program": "dft", "known_error": "In our tests on ten halides of Tl or Pb, HSE06 without spin–orbit coupling missed the measured gap by 0.3 eV on average, either way."}, "notes": ["HSE06's band edges were sought on its k-mesh, at points where the ground state's bands lie at or near their edges, and where its own levels pointed to a narrower gap. So a place that symmetry doesn't fix is usually taken from those bands, and is only rough.", "The change that spin–orbit coupling makes to the gap is from HSE06 made self-consistent with it.", "In our tests on five halides of Tl or Pb, HSE06's gap with the coupling was 0.4 to 1.0 eV narrower than the measured one.", "Coordinates of k are in the reciprocal axes of the conventional cell."], "caution": "The crystal's structure or ground state is in some doubt; see the notes after the results.", "values": {"band_gap_eV": 2.33, "gap_type": "indirect", "valence_top_at": "Γ", "conduction_bottom_at": "near k = (0.4, −0.18, 1.43)", "least_direct_gap_eV": 2.46, "least_direct_gap_at": "Γ", "band_gap_with_spin_orbit_eV": 2.09, "least_direct_gap_with_spin_orbit_eV": 2.13}, "structure": {"cell": {"a": 8.378, "c": 16.872}, "sites": [["Tl", "3a", 0, 0, 0], ["Tl", "3a", 0, 0, 0.4676], ["In", "3a", 0, 0, 0.2454], ["Sb", "3a", 0, 0, 0.7245], ["Br", "9b", -0.01, 0.3923, 0.4716], ["Br", "9b", 0.0876, 0.685, 0.294]], "relaxed_in": "r²SCAN+rVV10", "starting_structure": "a calculated one from the Alexandria database"}, "ground_state": {"method": "r²SCAN+rVV10", "program": "dft", "energy_above_hull_meV_per_atom": 123, "band_gap_eV": 1.95, "band_gap_with_spin_orbit_eV": 1.75, "magnetic_order": "none"}, "notes_on_the_results": {"notes": ["The remaining notes are on the crystal's structure and ground state.", "The crystal's relaxation moved far from the starting structure."]}, "run_times": {"this_property": ["HSE06 single point with band energies, 2 runs (10 atoms): 27 s (16 k-points, bands at 3 k-points) and 32 s (3×3×3 k-mesh, bands at 6 k-points) on 16 vCPUs (Intel Xeon).", "HSE06+SOC single point with band energies (10 atoms, 16 k-points, bands at 3 k-points): 3.8 min on 16 vCPUs (Intel Xeon).", "Together these used 76 vCPU-minutes."]}}